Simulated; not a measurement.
{"material": "amorphous Ge₄₀Sb₂₆Se₂₀Te₁₄", "nominal_atomic_percent": {"Ge": 40.0, "Sb": 26.0, "Se": 20.0, "Te": 14.0}, "how_its_cells_were_made": "A learned potential (a NEP) cooled 6 melts of about 100 atoms (starting temperature 1200 K) at 0.7 K/ps, under 0.3 GPa, and another, PET-MAD, annealed them. VASP, in r²SCAN+rVV10 without spin, then relaxed each glass's atoms and volume at 0 K. The melts were cooled under a load, which was chosen to bring six trial glasses near their measured densities. So fast a quench leaves more disorder than a real glass has, and the composition may really crystallise or unmix.", "cell": "Number 2 of 6. One cell's values scatter about the glass's.", "atoms_in_the_cell": {"Ge": 40, "Sb": 26, "Se": 20, "Te": 14}, "structure": {"method": "A learned potential's quench, last relaxed in r²SCAN+rVV10 by our DFT code.", "cubic_cell_side_angstrom": 14.305, "positions_angstrom": {"Ge": [[2.44, 4.98, 4.0], [10.98, 1.54, 2.38], [13.86, 4.29, 1.82], [5.86, 0.8, 1.8], [5.14, 0.09, 4.07], [8.76, 2.42, 13.74], [11.46, 7.12, 3.86], [0.24, 3.19, 14.0], [13.71, 8.07, 7.2], [3.83, 1.9, 5.18], [6.06, 6.04, 8.37], [11.47, 3.84, 1.76], [1.8, 10.44, 5.75], [9.38, 10.94, 0.85], [0.21, 11.45, 7.31], [2.15, 2.33, 8.83], [13.76, 3.96, 6.21], [7.61, 6.74, 4.03], [4.29, 12.19, 3.51], [11.98, 2.33, 6.85], [0.53, 3.51, 4.0], [2.84, 0.62, 7.18], [6.35, 6.44, 12.18], [8.07, 8.94, 0.18], [0.2, 1.54, 10.03], [1.39, 8.84, 12.3], [3.8, 4.28, 2.04], [7.57, 3.43, 10.25], [6.18, 11.32, 2.15], [9.05, 13.49, 0.81], [1.87, 6.9, 14.02], [3.85, 2.97, 10.51], [12.4, 2.8, 12.82], [10.86, 1.18, 4.87], [12.32, 9.41, 13.77], [3.7, 8.29, 2.62], [9.35, 7.68, 7.1], [10.09, 6.43, 12.92], [13.02, 0.58, 8.29], [10.58, 4.1, 13.77]], "Sb": [[12.91, 3.66, 10.37], [1.53, 4.66, 7.81], [14.16, 6.96, 1.57], [6.48, 14.14, 8.49], [13.86, 11.43, 9.91], [9.85, 8.82, 10.45], [13.65, 13.59, 3.85], [4.03, 0.31, 11.24], [2.16, 8.03, 6.84], [1.25, 14.11, 11.85], [11.94, 13.73, 1.18], [4.59, 9.26, 10.13], [2.01, 4.61, 12.57], [0.42, 13.92, 6.54], [0.42, 10.84, 3.47], [0.45, 5.78, 10.37], [8.96, 10.74, 8.34], [7.15, 13.43, 5.67], [3.99, 2.19, 0.33], [8.29, 2.0, 1.99], [5.2, 7.9, 4.87], [10.65, 4.15, 8.37], [12.19, 6.1, 6.32], [12.1, 0.13, 12.67], [4.55, 5.21, 5.59], [1.34, 0.82, 0.3]], "Se": [[11.41, 9.87, 1.62], [4.05, 6.41, 0.86], [5.84, 9.24, 1.05], [7.23, 8.89, 7.66], [9.49, 8.46, 4.73], [7.41, 12.16, 9.88], [0.14, 10.42, 13.8], [9.44, 2.12, 9.71], [10.88, 10.53, 12.21], [4.29, 6.72, 10.76], [2.46, 11.88, 2.06], [2.26, 9.46, 9.02], [7.92, 5.84, 10.16], [8.34, 11.34, 3.1], [11.28, 13.11, 4.89], [3.93, 13.35, 8.83], [1.56, 7.18, 3.72], [12.54, 7.06, 13.35], [8.78, 6.75, 0.71], [1.86, 1.51, 3.7]], "Te": [[12.93, 8.77, 9.65], [12.61, 10.16, 5.98], [5.68, 3.2, 8.44], [7.33, 9.1, 11.97], [6.15, 13.05, 0.13], [8.37, 1.64, 5.6], [6.48, 2.97, 12.58], [11.55, 12.97, 9.27], [4.22, 11.33, 5.95], [9.26, 0.07, 12.49], [6.04, 4.05, 3.41], [3.47, 10.52, 12.36], [10.17, 4.73, 3.8], [8.09, 5.33, 6.5]]}}, "density": {"method": "The volume that VASP's r²SCAN+rVV10 gave after the learned potential's quench.", "known_error": "It was about 4% under the measured density in 32 chalcogenide glasses and films.", "g_per_cm3": 5.35}, "thermal_conductivity": {"method": "Calculated by the harmonic theory of Allen and Feldman, in r²SCAN+rVV10 without spin, by our plane-wave PAW DFT code. That relaxed the cell's atoms again at its volume, to 0.003 eV/Å, and found its force constants by perturbation theory, at 300 eV and Γ. They were interpolated to 4×4×4 wavevectors, with the long-ranged forces of the Born charges. A mode's diffusivity sums its couplings to the others by the heat flux, and we gave that sum's delta function a Gaussian's standard deviation of 0.39 meV, which is four spacings of the lower half of the modes. The modes have Bose–Einstein statistics, and the structure is frozen at every temperature. Anharmonicity, the long free paths of sound waves, any electrons' heat and a film's interfaces are left out.", "known_error": "It usually reads low, and it failed its check on changes. For about 35 chalcogenide glasses and films at room temperature, it gave a median of about 0.75 of the measured value, and 0.6 to 1.15 for eight in ten. Most bulk selenides read about 0.7, as did Ge₂Sb₂Te₅, the best-measured film, while one laboratory's films and two Te-rich glasses mostly read high. It followed the changes among bulk Ge–Ga–Se glasses, but among like tellurides it did worse than assuming none. Other temperatures are unchecked, and many such glasses soften or crystallise below 600 K.", "at_300_k_w_per_m_k": 0.169, "along_x_y_and_z_at_300_k_w_per_m_k": [0.188, 0.158, 0.162], "by_temperature_w_per_m_k": {"100 K": 0.155, "150 K": 0.163, "200 K": 0.167, "250 K": 0.168, "300 K": 0.169, "400 K": 0.17, "500 K": 0.171, "600 K": 0.171}}, "dielectric_response": {"method": "Perturbation theory in r²SCAN+rVV10 by our DFT code, on one shifted k-point, with the ions' part from the harmonic modes at Γ. One soft mode can dominate that part in a cell.", "known_error": "These weren't checked against measurements, and defect levels in a quenched cell's gap can inflate them. In 99 chalcogenide cells the electronic constant was a median 6% above that of a method in VASP, and the static one 9%. In this cell, the program warned that the k-points may be too few for this response.", "electronic_dielectric_constant": 18.6, "static_dielectric_constant": 28.4, "mean_born_charges_e": {"Ge": 1.18, "Sb": 0.83, "Se": -2.17, "Te": -1.81}}, "run_times": ["r²SCAN+rVV10 relaxation, perturbation theory with a field and Allen–Feldman sums in our DFT code (100 atoms): 987 s on 16 vCPUs (AMD EPYC)."]}